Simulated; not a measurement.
{"formula": "C6H14Mn2N2O10P2", "space_group": "P2_1/c", "property": "magnetic ordering temperature, exchange couplings and magnons", "method": {"name": "r²SCAN+rVV10 fit to collinear orders' energies, with a classical Monte Carlo", "program": "The DFT code and UppASD 6.0.2", "known_error": "On insulators in our tests, it came within a quarter of the measured ordering temperature for 8 of 17, and was mostly too high."}, "notes": ["The couplings are from the energies of collinear orders, with the relaxed crystal held. 12 runs were made, in cells of up to 144 atoms. The k-meshes have 8 to 16 points.", "The magnons are from linear spin-wave theory without anisotropy.", "The Curie–Weiss temperature is much rougher than an ordering temperature, and can have the wrong sign where couplings compete.", "A coupling's neighbours are the number of such pairs that an atom of its first site has, on average.", "With the same couplings, quantum spins S would have mean-field and Curie–Weiss temperatures (S + 1)/S times as large as these classical ones.", "For Cr, Mn, Fe and Ni, r²SCAN's couplings are about 1.2 to 2.2 times too strong (judging by Alaei et al., arXiv:2504.15764). Classical spins order too low, which partly hides that in the temperature.", "The remaining notes are on the crystal's structure and ground state.", "Without a U, the gap in r²SCAN+rVV10 of a compound with moments on an open d shell can be several times too narrow.", "r²SCAN+rVV10 can choose the wrong magnetic order, or give one to a crystal that really has none."], "values": {"neel_temperature_K": 12, "mean_field_temperature_K": 39, "curie_weiss_temperature_K": -50, "model_keeps_the_order": true, "magnon_bandwidth_meV": 3.1, "fastest_magnon_speed_km_per_s": 1.4, "slowest_magnon_speed_km_per_s": 0.72, "mean_spins_with_what_they_induce_μB": {"Mn": 5.0}, "chief_couplings": [{"pair": "Mn–Mn", "distance_Å": 3.22, "neighbours": 1, "spins": "opposed", "J_meV": -7.53}, {"pair": "Mn–Mn", "distance_Å": 5.77, "neighbours": 1, "spins": "opposed", "J_meV": -2.24}, {"pair": "Mn–Mn", "distance_Å": 5.93, "neighbours": 2, "spins": "parallel", "J_meV": -0.1}, {"pair": "Mn–Mn", "distance_Å": 6.01, "neighbours": 2, "spins": "parallel", "J_meV": -0.63}, {"pair": "Mn–Mn", "distance_Å": 6.5, "neighbours": 2, "spins": "opposed", "J_meV": -0.86}]}, "structure": {"cell": {"a": 6.007, "b": 10.63, "c": 10.313, "beta": 99.07}, "sites": [["N", "4e", 0.2057, 0.0697, 0.0118], ["H", "4e", 0.0504, 0.1958, 0.1254], ["H", "4e", 0.0856, 0.6799, 0.5387], ["H", "4e", 0.0671, 0.0188, 0.8202], ["H", "4e", 0.2981, 0.0325, 0.0985], ["H", "4e", 0.3062, 0.5692, 0.3868], ["H", "4e", 0.3036, 0.137, 0.9744], ["H", "4e", 0.26, 0.7151, 0.7693], ["Mn", "4e", 0.3843, 0.1119, 0.4083], ["C", "4e", -0.0018, 0.1286, 0.0469], ["C", "4e", 0.0721, 0.5529, 0.0378], ["C", "4e", 0.1503, 0.5283, 0.4088], ["P", "4e", 0.4687, 0.6543, 0.7703], ["O", "4e", 0.0146, 0.1174, 0.382], ["O", "4e", 0.2677, 0.5655, 0.0098], ["O", "4e", 0.3827, 0.1851, 0.6009], ["O", "4e", 0.4148, 0.513, 0.7509], ["O", "4e", 0.4368, 0.2059, 0.8487]], "relaxed_in": "r²SCAN+rVV10", "starting_structure": "a measured one from the Crystallography Open Database"}, "ground_state": {"method": "r²SCAN+rVV10", "program": "dft", "energy_above_hull_meV_per_atom": 157, "magnetic_order": "antiferromagnetic"}, "notes_on_the_results": {"notes": ["They are fitted to E = −Σ J e·e over pairs of unit vectors, so a positive J favours parallel spins. There are 6 couplings, out to 7.4 Å, which take in those of longer bonds. Of the couplings, 1 is too small to tell from none, and taken as none. The fit misses the energies by 0.00 meV per spin, where those energies span 11 meV per spin.", "All of one atom's couplings add up to: Mn +10.0 meV. In such a sum each counts as positive where it favours this order. In the model, parallel spins lie 11 meV per spin above this order, with the structure held.", "In the model this order is stable against every small turn, so no spiral, canting or other order lies lower."]}, "run_times": {"this_property": ["r²SCAN+rVV10 single point, 12 runs (spin-polarised): from 15 s (72 atoms, 16 k-points) to 29 s (144 atoms, 8 k-points) on 16 vCPUs (AMD EPYC), summing to 4.4 min.", "UppASD, classical Heisenberg Monte Carlo temperature scan with the model's ground state and spin waves (4 spins and 16 couplings per cell, supercells of some thousands of spins): 17 s on 16 vCPUs (AMD EPYC).", "Together these used 75 vCPU-minutes."]}}